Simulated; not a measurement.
{"formula": "Ba2OSe", "space_group": "P4/nmm", "property": "spin–orbit splittings at the band edges", "method": {"name": "r²SCAN with spin–orbit coupling", "program": "dft", "known_error": "In our tests on 11 semiconductors with no atom heavier than tellurium, r²SCAN's split-off energies were typically 5% under the measured ones (in Carrier and Wei, arXiv:cond-mat/0403409), while its gaps are usually too narrow, and its spin splittings have had only one test against measurement (Sakano et al., arXiv:1205.3005)."}, "notes": ["The bands, and so the gap, were made self-consistent with spin–orbit coupling, with no atom moved.", "The crystal has an inversion, which with time reversal keeps every level twofold, so no band's spins are split.", "The remaining notes are on the crystal's structure and ground state.", "The gap in r²SCAN+rVV10 is typically 20 to 30% too narrow, by our tests."], "values": {"r²SCAN_gap_without_the_coupling_eV": 2.46, "r²SCAN_gap_with_the_coupling_eV": 2.4, "valence_top_at": "Γ", "conduction_bottom_at": "Γ", "valence_spin_splitting_meV": 0, "valence_spin_splitting_coefficient_α_eV_Å": 0, "conduction_spin_splitting_meV": 0, "conduction_spin_splitting_coefficient_α_eV_Å": 0}, "structure": {"origin_choice": 2, "cell": {"a": 4.903, "c": 9.677}, "sites": [["Ba", "2a", 0.75, 0.25, 0], ["Ba", "2c", 0.25, 0.25, 0.3445], ["O", "2c", 0.25, 0.25, 0.0948], ["Se", "2c", 0.25, 0.25, 0.6996]], "relaxed_in": "r²SCAN+rVV10", "starting_structure": "a calculated one from the Alexandria database"}, "ground_state": {"method": "r²SCAN+rVV10", "program": "dft", "energy_above_hull_meV_per_atom": 29, "magnetic_order": "none"}, "notes_on_the_results": {"notes": ["Without the coupling, neither edge is a threefold level that lies clear of the other bands, so no split-off energy is given."]}, "run_times": {"this_property": ["r²SCAN single point, 2 runs (8 atoms): 8 s (75 k-points) and 12 s (192 k-points) on 4 vCPUs (AMD EPYC).", "r²SCAN single point with band energies, 2 runs (8 atoms, 75 k-points): 10 s (bands at 10 k-points) and 14 s (bands at 46 k-points) on 4 vCPUs (AMD EPYC).", "r²SCAN+SOC single point with band energies (8 atoms, 75 k-points, with a search for the band edges over many further k-points): 12 s on 16 vCPUs (AMD EPYC).", "Together these used 6.1 vCPU-minutes."]}}